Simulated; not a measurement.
{"material": "Ni₃B on ZnO(10-10)", "family": "contacts to zinc oxide and gallium oxide", "design": {"semiconductor": "ZnO", "face": "(10-10)", "contact": "Ni3B"}, "name": "Ni₃B on ZnO(10-10)", "semiconductor": "ZnO", "semiconductor_face": "(10-10)", "contact": "Ni3B", "contact_structure": "relaxed from COD 8102955", "contact_space_group": "Pnma", "spin": "none, so any magnetic order is left out", "terminating_element": null, "segregated_element": null, "method": "Periodic cells of alternating semiconductor and contact, each with two interfaces and its own orientation of the contact, which takes the strain. The learned potential PET-MAD chose each cell's endings and arrangement. Our DFT code then relaxed all but the semiconductor's middle in r²SCAN (PAW, 480 eV). A barrier joins r²SCAN's Fermi level to the bulk's HSE06 band edges through the electrostatic potential in that middle, with spin–orbit coupling in the valence edge. It and the interface energy are means of the cell's two interfaces. The interface energy is against the bulk semiconductor and the strained contact, whose strain energy is the learned potential's, at the chemical potentials given, which are in the middle of any range that is left free, and against the pure element for any added atoms. That with no reservoir has each cell at the potentials that favour it least, of those that the two crystals allow. A relaxation has settled once its forces are under 0.12 eV/Å and the next step promises under 0.03 eV, or once they are under 0.35 eV/Å and two steps have gained under 0.03 eV.", "check_against_measurements": {"summary": "This method failed its comparison with measurements on such contacts. Against published electron barriers of 28 contacts on ZnO and β-Ga₂O₃, it was 0.57 eV off (root mean square), and 0.28 eV too low on average. The difference between two contacts was 0.75 eV off, which is worse than the 0.25 eV of predicting none, as it makes barriers vary with the metal far more than measured ones do. Compounds and interface energies are unchecked. That comparison came before the search was made to favour stoichiometric faces, and a rerun of most of its cases was still worse than predicting none. The calculated gaps of ZnO and β-Ga₂O₃ are only 2.50 and 4.19 eV, against a measured 3.35 (as quoted in Allen's thesis, University of Canterbury, 2008) and 4.88 (as quoted by Mock et al., Physical Review B 96, 245205, 2017), so hole barriers are probably too low. So these values are this method's, and aren't known to be a real contact's.", "properties": {}}, "notes": ["every interface is clean and at 0 K; the search lets the outer 3 to 4 Å of each crystal mix, which for a reactive metal can take up most or all of the contact, as that may be only 11 Å thick", "the search is short and can miss the lowest arrangement, and the barriers have no image lowering or band bending", "the k-mesh is shifted to leave out the zone's centre, so states at a band's very edge aren't sampled; a negative barrier means that the Fermi level lies in the band, and its size is rough", "VASP supplied the band edges' small steps from the k-mesh to the true extrema, and the spin–orbit shift", "in choosing the cells, any more or less O than a stoichiometric face has was priced at whichever end of the semiconductor's range of chemical potentials favours it least"], "caution": "Some of these results are doubtful; see the notes after them.", "electron_barrier_eV": -0.05, "hole_barrier_eV": 2.55, "hse06_band_gap_eV": 2.5, "interface_energy_J_per_m2": 1.84, "interface_energy_with_no_reservoir_J_per_m2": 2.16, "values_are": "means over the cells", "cells_without_a_result": 0, "barrier_standard_error_eV": 0.19, "barrier_standard_error_is": "from the 0.27 eV by which such a contact's cells usually scatter", "chemical_potentials_against_the_elements_eV": {"Zn": -1.64, "O": -1.64, "Ni": -0.16, "B": -0.48}, "cells": [{"contact_face": "(001)", "contact_strains_percent": [1.7, -1.3], "area_angstrom2": 33.8, "formula": "B15Ni36O32Zn32", "electron_barrier_eV": -0.04, "hole_barrier_eV": 2.53, "interface_energy_J_per_m2": 1.69, "rough_electron_barriers_at_the_semiconductors_upper_and_lower_faces_from_the_field_in_its_middle_eV": [-0.18, 0.11], "k_mesh": [6, 4, 1], "largest_force_eV_per_angstrom": 0.048, "relaxation_settled": true, "thickest_mixed_layer_angstrom": 0.0, "contact_atoms": 51, "contact_atoms_over_3.6_angstrom_from_the_semiconductors": 33, "structure_from_the_learned_potential": {"lattice_angstrom": [[0.0, 5.226, 0.0], [-6.478, 0.0, 0.0], [-1.39, -0.251, 36.41]], "species": ["Ni", "Ni", "Ni", "B", "B", "Ni", "Ni", "Ni", "Ni", "B", "Ni", "Ni", "B", "Zn", "O", "Zn", "O", "O", "O", "Zn", "Zn", "Zn", "Zn", "O", "O", "O", "O", "Zn", "Zn", "Zn", "O", "Zn", "O", "Zn", "O", "Zn", "O", "Zn", "O", "Zn", "O", "Zn", "O", "Zn", "O", "Zn", "O", "Zn", "O", "Zn", "O", "Zn", "O", "Zn", "O", "Zn", "O", "Zn", "O", "Zn", "O", "Zn", "Zn", "O", "O", "O", "O", "Zn", "Zn", "Zn", "Zn", "O", "O", "O", "O", "Zn", "Zn", "B", "B", "Ni", "Ni", "B", "Ni", "Ni", "Ni", "Ni", "B", "B", "Ni", "Ni", "Ni", "Ni", "Ni", "Ni", "B", "B", "Ni", "Ni", "Ni", "Ni", "Ni", "Ni", "B", "B", "Ni", "Ni", "Ni", "Ni", "Ni", "Ni", "B", "B", "Ni", "Ni", "Ni"], "cartesian_positions_angstrom": [[-5.492, 2.801, -14.419], [-1.444, 2.734, -14.383], [-3.38, 1.183, -14.238], [-0.239, 4.305, -13.861], [-3.486, 3.045, -13.537], [-0.356, 0.919, -13.14], [-2.26, 4.556, -13.029], [-4.748, 4.473, -12.743], [-4.805, 1.872, -12.386], [-3.42, 0.575, -12.215], [-0.311, 3.329, -12.117], [-2.358, 2.167, -12.084], [-5.048, 3.271, -11.145], [-1.666, 5.272, -10.602], [-1.597, 3.175, -10.438], [-4.9, 0.364, -10.409], [-4.831, 3.432, -9.838], [-0.099, 0.608, -9.413], [-3.207, 0.618, -9.348], [-3.09, 2.562, -9.25], [-0.163, 2.549, -9.227], [-0.016, 5.21, -7.51], [-3.24, 5.209, -7.483], [-3.202, 3.229, -7.439], [-0.026, 3.231, -7.439], [-4.874, 0.62, -6.579], [-1.619, 0.616, -6.551], [-4.852, 2.604, -6.534], [-1.618, 2.587, -6.463], [-4.86, 0.01, -4.677], [-4.857, 3.25, -4.686], [-1.619, 0.011, -4.66], [-1.619, 3.26, -4.647], [0.0, 2.62, -3.74], [0.0, 0.64, -3.74], [-3.239, 2.62, -3.74], [-3.239, 0.64, -3.74], [-3.239, 0.008, -1.87], [-3.239, 3.253, -1.87], [0.0, 0.008, -1.87], [0.0, 3.253, -1.87], [-4.858, 2.62, -0.935], [-4.858, 0.64, -0.935], [-1.619, 2.62, -0.935], [-1.619, 0.64, -0.935], [-1.619, 0.008, 0.935], [-1.619, 3.253, 0.935], [-4.858, 0.008, 0.935], [-4.858, 3.253, 0.935], [-3.239, 2.62, 1.87], [-3.239, 0.64, 1.87], [0.0, 2.62, 1.87], [0.0, 0.64, 1.87], [0.0, 0.008, 3.74], [0.0, 3.253, 3.74], [-3.239, 0.008, 3.74], [-3.239, 3.253, 3.74], [-1.619, 2.628, 4.675], [-1.62, 0.647, 4.668], [-4.858, 2.631, 4.682], [-4.858, 0.653, 4.643], [-4.859, 5.189, 6.446], [-1.619, 5.212, 6.495], [-1.618, 3.234, 6.581], [-4.857, 3.219, 6.598], [-3.265, 0.621, 7.4], [-6.451, 0.621, 7.401], [-0.015, 2.593, 7.536], [-3.22, 2.593, 7.535], [-3.311, 5.103, 9.154], [-6.4, 5.105, 9.158], [-0.024, 3.2, 9.444], [-3.202, 3.201, 9.443], [-1.619, 0.738, 9.812], [-4.855, 0.653, 10.233], [-4.85, 2.744, 10.504], [-1.611, 3.028, 10.759], [-1.62, 0.362, 11.086], [-4.845, 0.191, 11.538], [-0.393, 5.008, 12.458], [-2.851, 5.012, 12.458], [-1.618, 1.317, 12.573], [-4.861, 3.78, 12.584], [-0.37, 2.582, 13.216], [-2.872, 2.58, 13.211], [-4.862, 0.974, 13.367], [-1.622, 4.024, 13.873], [-4.861, 2.778, 14.311], [-1.619, 0.681, 14.529], [-3.623, 4.349, 14.72], [-6.094, 4.352, 14.722], [-3.628, 1.747, 15.485], [-6.088, 1.745, 15.492], [-1.618, 3.297, 15.713], [-4.857, 0.198, 15.953], [-1.613, 1.436, 16.437], [-4.858, 3.564, 16.77], [-0.391, 5.123, 16.877], [-2.843, 5.128, 16.864], [-0.388, 2.454, 17.714], [-2.847, 2.448, 17.704], [-4.86, 0.953, 17.815], [-1.621, 4.018, 18.068], [-4.865, 2.789, 18.652], [-1.618, 0.624, 18.939], [-6.093, 4.352, 19.051], [-3.638, 4.349, 19.006], [-3.629, 1.698, 19.87], [-6.083, 1.694, 19.885], [-1.627, 3.232, 19.935], [-4.854, 0.155, 20.296], [-1.601, 1.39, 20.811], [-4.841, 3.527, 21.036], [-0.365, 5.071, 21.303], [-2.806, 5.032, 21.172]]}, "structure_relaxed_in_r2scan": {"lattice_angstrom": [[0.0, 5.226, 0.0], [-6.478, 0.0, 0.0], [-1.411, -0.26, 36.412]], "species": ["Ni", "Ni", "Ni", "B", "B", "Ni", "Ni", "Ni", "Ni", "B", "Ni", "Ni", "B", "Zn", "O", "Zn", "O", "O", "O", "Zn", "Zn", "Zn", "Zn", "O", "O", "O", "O", "Zn", "Zn", "Zn", "O", "Zn", "O", "Zn", "O", "Zn", "O", "Zn", "O", "Zn", "O", "Zn", "O", "Zn", "O", "Zn", "O", "Zn", "O", "Zn", "O", "Zn", "O", "Zn", "O", "Zn", "O", "Zn", "O", "Zn", "O", "Zn", "Zn", "O", "O", "O", "O", "Zn", "Zn", "Zn", "Zn", "O", "O", "O", "O", "Zn", "Zn", "B", "B", "Ni", "Ni", "B", "Ni", "Ni", "Ni", "Ni", "B", "B", "Ni", "Ni", "Ni", "Ni", "Ni", "Ni", "B", "B", "Ni", "Ni", "Ni", "Ni", "Ni", "Ni", "B", "B", "Ni", "Ni", "Ni", "Ni", "Ni", "Ni", "B", "B", "Ni", "Ni", "Ni"], "cartesian_positions_angstrom": [[-5.47, 2.824, -14.434], [-1.434, 2.75, -14.397], [-3.388, 1.189, -14.258], [-0.226, 4.328, -13.879], [-3.473, 3.056, -13.536], [-0.324, 0.958, -13.18], [-2.244, 4.57, -13.03], [-4.735, 4.496, -12.742], [-4.793, 1.91, -12.378], [-3.411, 0.599, -12.233], [-0.308, 3.388, -12.135], [-2.316, 2.155, -12.122], [-5.086, 3.313, -11.139], [-1.67, 5.285, -10.616], [-1.603, 3.212, -10.394], [-4.892, 0.387, -10.438], [-4.854, 3.429, -9.824], [-0.089, 0.624, -9.414], [-3.216, 0.638, -9.339], [-3.101, 2.586, -9.265], [-0.174, 2.564, -9.225], [-0.019, 5.216, -7.531], [-3.24, 5.214, -7.498], [-3.21, 3.235, -7.429], [-0.032, 3.238, -7.42], [-4.878, 0.621, -6.574], [-1.619, 0.617, -6.544], [-4.857, 2.603, -6.542], [-1.627, 2.588, -6.468], [-4.86, 0.009, -4.69], [-4.858, 3.25, -4.677], [-1.618, 0.009, -4.671], [-1.62, 3.259, -4.637], [0.0, 2.62, -3.74], [0.0, 0.64, -3.74], [-3.239, 2.62, -3.74], [-3.239, 0.64, -3.74], [-3.239, 0.008, -1.87], [-3.239, 3.253, -1.87], [0.0, 0.008, -1.87], [0.0, 3.253, -1.87], [-4.858, 2.62, -0.935], [-4.858, 0.64, -0.935], [-1.619, 2.62, -0.935], [-1.619, 0.64, -0.935], [-1.619, 0.008, 0.935], [-1.619, 3.253, 0.935], [-4.858, 0.008, 0.935], [-4.858, 3.253, 0.935], [-3.239, 2.62, 1.87], [-3.239, 0.64, 1.87], [0.0, 2.62, 1.87], [0.0, 0.64, 1.87], [0.0, 0.008, 3.74], [0.0, 3.253, 3.74], [-3.239, 0.008, 3.74], [-3.239, 3.253, 3.74], [-1.619, 2.622, 4.688], [-1.619, 0.64, 4.665], [-4.858, 2.626, 4.697], [-4.858, 0.648, 4.635], [-4.858, 5.173, 6.447], [-1.619, 5.198, 6.506], [-1.619, 3.219, 6.581], [-4.858, 3.204, 6.602], [-3.268, 0.607, 7.39], [-6.447, 0.607, 7.39], [-0.02, 2.577, 7.569], [-3.218, 2.577, 7.569], [-3.323, 5.09, 9.158], [-6.392, 5.09, 9.16], [-0.033, 3.191, 9.452], [-3.204, 3.19, 9.452], [-1.619, 0.691, 9.771], [-4.857, 0.659, 10.212], [-4.857, 2.739, 10.531], [-1.618, 3.105, 10.87], [-1.62, 0.425, 11.07], [-4.855, 0.195, 11.524], [-0.386, 5.029, 12.431], [-2.854, 5.027, 12.431], [-1.621, 1.356, 12.543], [-4.858, 3.804, 12.595], [-0.366, 2.618, 13.234], [-2.874, 2.617, 13.236], [-4.86, 1.012, 13.334], [-1.621, 4.062, 13.868], [-4.863, 2.82, 14.322], [-1.619, 0.722, 14.502], [-3.617, 4.394, 14.725], [-6.104, 4.396, 14.725], [-3.636, 1.742, 15.469], [-6.083, 1.74, 15.473], [-1.618, 3.309, 15.696], [-4.859, 0.208, 15.974], [-1.618, 1.442, 16.427], [-4.86, 3.564, 16.754], [-0.394, 5.136, 16.88], [-2.846, 5.142, 16.873], [-0.392, 2.469, 17.693], [-2.848, 2.467, 17.686], [-4.867, 0.952, 17.821], [-1.62, 4.031, 18.07], [-4.866, 2.797, 18.636], [-1.62, 0.644, 18.938], [-6.095, 4.349, 19.05], [-3.64, 4.347, 19.012], [-3.632, 1.716, 19.86], [-6.084, 1.714, 19.872], [-1.627, 3.253, 19.923], [-4.856, 0.175, 20.264], [-1.605, 1.412, 20.796], [-4.843, 3.552, 21.05], [-0.371, 5.09, 21.289], [-2.813, 5.057, 21.17]]}}, {"contact_face": "(010)", "contact_strains_percent": [1.7, -0.5], "area_angstrom2": 67.7, "formula": "B31Ni78O68Zn68", "electron_barrier_eV": -0.07, "hole_barrier_eV": 2.57, "interface_energy_J_per_m2": 2.0, "rough_electron_barriers_at_the_semiconductors_upper_and_lower_faces_from_the_field_in_its_middle_eV": [-0.26, 0.13], "k_mesh": [6, 2, 1], "largest_force_eV_per_angstrom": 0.059, "relaxation_settled": true, "thickest_mixed_layer_angstrom": 0.0, "contact_atoms": 109, "contact_atoms_over_3.6_angstrom_from_the_semiconductors": 72, "structure_from_the_learned_potential": {"lattice_angstrom": [[0.0, 5.226, 0.0], [-12.955, 0.0, 0.0], [4.249, -1.812, 39.062]], "species": ["B", "B", "B", "B", "B", "Ni", "Ni", "B", "Ni", "Ni", "Ni", "Ni", "Ni", "Ni", "Ni", "Ni", "Ni", "Ni", "Ni", "Ni", "Ni", "Ni", "Ni", "Ni", "B", "B", "B", "Ni", "B", "Ni", "Ni", "Ni", "Ni", "Ni", "B", "B", "Zn", "Zn", "O", "O", "Zn", "Zn", "O", "O", "O", "Zn", "O", "Zn", "O", "O", "Zn", "Zn", "O", "Zn", "Zn", "O", "Zn", "Zn", "O", "O", "O", "O", "O", "O", "Zn", "Zn", "Zn", "Zn", "Zn", "O", "Zn", "O", "Zn", "O", "Zn", "O", "Zn", "O", "Zn", "O", "Zn", "O", "Zn", "O", "Zn", "O", "Zn", "O", "Zn", "O", "Zn", "O", "Zn", "O", "Zn", "O", "Zn", "O", "Zn", "O", "Zn", "O", "Zn", "O", "Zn", "O", "Zn", "O", "Zn", "O", "Zn", "O", "Zn", "O", "Zn", "O", "Zn", "O", "Zn", "O", "Zn", "O", "Zn", "O", "Zn", "O", "Zn", "O", "Zn", "O", "Zn", "O", "Zn", "Zn", "Zn", "Zn", "O", "O", "O", "O", "Zn", "O", "Zn", "Zn", "O", "O", "Zn", "O", "Zn", "O", "O", "Zn", "O", "Zn", "O", "Zn", "Zn", "Zn", "Zn", "O", "O", "Zn", "O", "O", "O", "O", "Zn", "O", "O", "Zn", "Zn", "Zn", "B", "B", "B", "Ni", "Ni", "Ni", "Ni", "Ni", "Ni", "B", "B", "Ni", "B", "Ni", "Ni", "Ni", "Ni", "Ni", "B", "Ni", "Ni", "Ni", "Ni", "Ni", "Ni", "Ni", "Ni", "B", "Ni", "Ni", "B", "Ni", "B", "B", "Ni", "B", "B", "Ni", "Ni", "Ni", "Ni", "Ni", "Ni", "Ni", "Ni", "Ni", "Ni", "Ni", "Ni", "Ni", "Ni", "Ni", "Ni", "Ni", "Ni", "B", "B", "B", "B", "B", "B", "Ni", "Ni", "Ni", "Ni", "Ni", "Ni", "Ni", "Ni", "Ni", "Ni", "Ni", "Ni"], "cartesian_positions_angstrom": [[-6.698, 4.282, -15.631], [-10.967, 4.352, -15.512], [-0.718, 1.695, -15.465], [-9.366, 1.743, -15.461], [-2.347, 4.323, -15.457], [-3.151, 0.928, -15.488], [-4.184, 3.486, -15.501], [-5.057, 1.644, -15.499], [-8.531, 3.573, -15.489], [-7.507, 0.916, -15.442], [-12.81, 3.533, -15.344], [-11.812, 0.938, -15.313], [-6.284, 2.79, -14.352], [-5.506, 5.224, -14.35], [-9.638, 0.152, -14.283], [-10.654, 2.865, -14.241], [-1.962, 2.784, -14.243], [-1.066, 0.152, -14.21], [-4.26, 1.836, -13.477], [-3.319, 4.714, -13.437], [-8.497, 2.268, -13.433], [-12.738, 2.091, -13.109], [-11.943, 4.601, -13.021], [-7.364, 4.399, -12.931], [-3.092, 3.054, -12.538], [-8.623, 0.591, -12.526], [-4.956, 0.248, -12.504], [-10.524, 1.316, -12.386], [-0.461, 0.396, -12.313], [-6.58, 1.4, -12.351], [-2.179, 1.302, -12.308], [-9.682, 4.07, -12.293], [-1.31, 3.775, -12.051], [-5.072, 3.564, -12.06], [-11.482, 3.024, -11.776], [-7.837, 2.95, -11.656], [-11.391, 0.072, -10.493], [-8.059, 0.097, -10.441], [-11.412, 3.155, -10.365], [-8.07, 3.098, -10.304], [-4.893, 0.146, -10.292], [-1.599, 0.164, -10.192], [-1.547, 3.407, -10.127], [-4.891, 3.368, -10.125], [-9.724, 0.527, -9.411], [-3.215, 2.708, -9.389], [-3.271, 0.722, -9.333], [-9.77, 2.477, -9.349], [-12.855, 0.641, -9.29], [-6.553, 0.605, -9.297], [-0.063, 2.584, -9.248], [-6.382, 2.557, -9.24], [-9.724, 3.192, -7.556], [-9.721, 5.179, -7.503], [-3.247, 5.242, -7.462], [-3.235, 3.263, -7.471], [-12.931, 5.212, -7.422], [-6.496, 5.199, -7.419], [-12.928, 3.237, -7.427], [-6.501, 3.224, -7.43], [-1.613, 0.637, -6.551], [-8.133, 0.604, -6.543], [-4.871, 0.635, -6.542], [-11.299, 0.61, -6.536], [-4.839, 2.618, -6.523], [-1.631, 2.621, -6.523], [-8.127, 2.58, -6.525], [-11.312, 2.585, -6.514], [-4.857, 0.008, -4.658], [-4.858, 3.254, -4.671], [-1.62, 0.011, -4.664], [-1.619, 3.256, -4.67], [-11.333, 0.001, -4.652], [-11.33, 3.247, -4.678], [-8.1, -0.0, -4.655], [-8.103, 3.243, -4.685], [-6.478, 2.62, -3.74], [-6.478, 0.64, -3.74], [-3.239, 2.62, -3.74], [-3.239, 0.64, -3.74], [0.0, 2.62, -3.74], [0.0, 0.64, -3.74], [-9.716, 2.62, -3.74], [-9.716, 0.64, -3.74], [-3.239, 0.008, -1.87], [-3.239, 3.253, -1.87], [0.0, 0.008, -1.87], [0.0, 3.253, -1.87], [-9.716, 0.008, -1.87], [-9.716, 3.253, -1.87], [-6.478, 0.008, -1.87], [-6.478, 3.253, -1.87], [-4.858, 2.62, -0.935], [-4.858, 0.64, -0.935], [-1.619, 2.62, -0.935], [-1.619, 0.64, -0.935], [-11.336, 2.62, -0.935], [-11.336, 0.64, -0.935], [-8.097, 2.62, -0.935], [-8.097, 0.64, -0.935], [-1.619, 0.008, 0.935], [-1.619, 3.253, 0.935], [-11.336, 0.008, 0.935], [-11.336, 3.253, 0.935], [-8.097, 0.008, 0.935], [-8.097, 3.253, 0.935], [-4.858, 0.008, 0.935], [-4.858, 3.253, 0.935], [-3.239, 2.62, 1.87], [-3.239, 0.64, 1.87], [0.0, 2.62, 1.87], [0.0, 0.64, 1.87], [-9.716, 2.62, 1.87], [-9.716, 0.64, 1.87], [-6.478, 2.62, 1.87], [-6.478, 0.64, 1.87], [0.0, 0.008, 3.74], [0.0, 3.253, 3.74], [-9.716, 0.008, 3.74], [-9.716, 3.253, 3.74], [-6.478, 0.008, 3.74], [-6.478, 3.253, 3.74], [-3.239, 0.008, 3.74], [-3.239, 3.253, 3.74], [-1.622, 2.61, 4.631], [-1.621, 0.635, 4.673], [-11.334, 2.618, 4.645], [-11.333, 0.641, 4.671], [-8.093, 2.618, 4.657], [-8.095, 0.634, 4.696], [-4.86, 2.611, 4.654], [-4.861, 0.627, 4.703], [-11.309, 5.227, 6.519], [-1.639, 5.215, 6.521], [-8.072, 5.223, 6.552], [-4.88, 5.206, 6.561], [-1.645, 3.24, 6.504], [-4.872, 3.225, 6.539], [-11.321, 3.247, 6.53], [-8.066, 3.24, 6.545], [-0.018, 2.605, 7.36], [-12.951, 0.63, 7.426], [-3.246, 2.576, 7.411], [-9.694, 2.612, 7.416], [-9.703, 0.634, 7.49], [-3.244, 0.596, 7.506], [-6.468, 2.579, 7.474], [-6.479, 0.595, 7.571], [-12.912, 5.218, 9.259], [-0.063, 3.251, 9.242], [-3.246, 3.179, 9.299], [-3.227, 5.149, 9.345], [-9.697, 3.275, 9.31], [-9.705, 5.254, 9.355], [-6.427, 3.19, 9.378], [-6.514, 5.176, 9.443], [-11.358, 2.609, 10.008], [-1.62, 2.589, 10.185], [-4.825, 2.456, 10.182], [-1.575, 0.609, 10.249], [-11.342, 0.632, 10.258], [-8.092, 2.652, 10.235], [-4.842, 0.441, 10.351], [-8.127, 0.706, 10.356], [-11.918, 2.736, 11.899], [-7.975, 3.621, 11.962], [-1.062, 0.205, 12.042], [-4.313, 2.322, 12.116], [-2.022, 3.163, 12.122], [-8.499, 0.417, 12.272], [-4.672, 0.216, 12.291], [-11.312, 0.733, 12.285], [-3.156, 2.683, 12.773], [-11.633, 3.391, 13.005], [-8.425, 3.368, 13.187], [-2.502, 4.551, 13.692], [-0.992, 2.073, 13.695], [-10.23, 4.471, 13.78], [-5.547, 2.208, 13.784], [-6.395, 4.852, 13.884], [-9.586, 1.954, 13.899], [-7.369, 1.393, 14.025], [-2.731, 1.186, 14.03], [-12.804, 4.911, 14.049], [-4.583, 4.004, 14.068], [-11.807, 2.938, 14.928], [-3.322, 2.735, 14.973], [-7.652, 3.04, 14.986], [-8.481, 0.176, 15.063], [-4.204, 0.378, 15.067], [-12.804, 1.318, 15.102], [-1.751, 0.871, 15.731], [-10.823, 0.83, 15.759], [-1.092, 3.559, 15.803], [-6.359, 1.111, 15.878], [-5.47, 3.637, 15.881], [-9.784, 3.547, 15.937], [-8.625, 1.736, 17.034], [-3.183, 4.34, 17.017], [-2.382, 2.478, 16.965], [-11.922, 4.273, 17.042], [-12.824, 1.662, 17.05], [-9.43, 5.128, 17.075], [-7.549, 4.402, 17.089], [-10.967, 2.456, 17.108], [-5.066, 5.185, 17.086], [-4.265, 1.801, 17.091], [-6.758, 2.568, 17.156], [-0.827, 5.017, 17.192], [-10.663, 0.899, 18.293], [-2.018, 0.981, 18.228], [-6.337, 0.969, 18.312], [-9.808, 3.584, 18.335], [-1.166, 3.441, 18.284], [-5.489, 3.613, 18.315], [-8.496, 0.24, 19.132], [-12.826, 0.15, 19.092], [-4.166, 0.246, 19.082], [-7.651, 2.838, 19.123], [-11.94, 2.807, 19.106], [-3.345, 2.837, 19.102], [-9.705, 2.042, 20.343], [-1.054, 1.997, 20.305], [-5.41, 2.06, 20.34], [-10.739, 4.646, 20.358], [-2.117, 4.647, 20.273], [-6.447, 4.677, 20.337], [-7.28, 1.292, 20.37], [-11.574, 1.252, 20.319], [-2.928, 1.274, 20.309], [-8.874, 3.898, 20.356], [-0.257, 3.846, 20.329], [-4.576, 3.906, 20.316], [-7.655, 2.839, 21.603], [-11.958, 2.811, 21.552], [-3.344, 2.824, 21.535], [-8.491, 0.203, 21.61], [-12.789, 0.195, 21.54], [-4.182, 0.228, 21.537], [-10.634, 0.958, 22.385], [-2.014, 0.896, 22.298], [-6.349, 0.943, 22.382], [-9.801, 3.535, 22.394], [-1.176, 3.55, 22.3], [-5.508, 3.611, 22.364]]}, "structure_relaxed_in_r2scan": {"lattice_angstrom": [[0.0, 5.226, 0.0], [-12.955, 0.0, 0.0], [4.24, -1.806, 39.067]], "species": ["B", "B", "B", "B", "B", "Ni", "Ni", "B", "Ni", "Ni", "Ni", "Ni", "Ni", "Ni", "Ni", "Ni", "Ni", "Ni", "Ni", "Ni", "Ni", "Ni", "Ni", "Ni", "B", "B", "B", "Ni", "B", "Ni", "Ni", "Ni", "Ni", "Ni", "B", "B", "Zn", "Zn", "O", "O", "Zn", "Zn", "O", "O", "O", "Zn", "O", "Zn", "O", "O", "Zn", "Zn", "O", "Zn", "Zn", "O", "Zn", "Zn", "O", "O", "O", "O", "O", "O", "Zn", "Zn", "Zn", "Zn", "Zn", "O", "Zn", "O", "Zn", "O", "Zn", "O", "Zn", "O", "Zn", "O", "Zn", "O", "Zn", "O", "Zn", "O", "Zn", "O", "Zn", "O", "Zn", "O", "Zn", "O", "Zn", "O", "Zn", "O", "Zn", "O", "Zn", "O", "Zn", "O", "Zn", "O", "Zn", "O", "Zn", "O", "Zn", "O", "Zn", "O", "Zn", "O", "Zn", "O", "Zn", "O", "Zn", "O", "Zn", "O", "Zn", "O", "Zn", "O", "Zn", "O", "Zn", "O", "Zn", "Zn", "Zn", "Zn", "O", "O", "O", "O", "Zn", "O", "Zn", "Zn", "O", "O", "Zn", "O", "Zn", "O", "O", "Zn", "O", "Zn", "O", "Zn", "Zn", "Zn", "Zn", "O", "O", "Zn", "O", "O", "O", "O", "Zn", "O", "O", "Zn", "Zn", "Zn", "B", "B", "B", "Ni", "Ni", "Ni", "Ni", "Ni", "Ni", "B", "B", "Ni", "B", "Ni", "Ni", "Ni", "Ni", "Ni", "B", "Ni", "Ni", "Ni", "Ni", "Ni", "Ni", "Ni", "Ni", "B", "Ni", "Ni", "B", "Ni", "B", "B", "Ni", "B", "B", "Ni", "Ni", "Ni", "Ni", "Ni", "Ni", "Ni", "Ni", "Ni", "Ni", "Ni", "Ni", "Ni", "Ni", "Ni", "Ni", "Ni", "Ni", "B", "B", "B", "B", "B", "B", "Ni", "Ni", "Ni", "Ni", "Ni", "Ni", "Ni", "Ni", "Ni", "Ni", "Ni", "Ni"], "cartesian_positions_angstrom": [[-6.707, 4.295, -15.61], [-10.972, 4.365, -15.518], [-0.714, 1.699, -15.454], [-9.377, 1.743, -15.46], [-2.343, 4.329, -15.473], [-3.149, 0.943, -15.48], [-4.186, 3.503, -15.5], [-5.059, 1.647, -15.502], [-8.534, 3.577, -15.481], [-7.5, 0.938, -15.444], [-12.812, 3.549, -15.355], [-11.801, 0.956, -15.326], [-6.282, 2.794, -14.346], [-5.498, 5.228, -14.326], [-9.644, 0.152, -14.286], [-10.658, 2.873, -14.259], [-1.958, 2.805, -14.245], [-1.066, 0.147, -14.21], [-4.272, 1.867, -13.474], [-3.329, 4.711, -13.442], [-8.503, 2.233, -13.436], [-12.756, 2.083, -13.114], [-11.968, 4.609, -13.01], [-7.396, 4.404, -12.963], [-3.096, 3.064, -12.528], [-8.675, 0.562, -12.508], [-4.902, 0.292, -12.482], [-10.55, 1.336, -12.411], [-0.49, 0.397, -12.308], [-6.589, 1.382, -12.36], [-2.207, 1.288, -12.332], [-9.692, 4.027, -12.31], [-1.325, 3.774, -12.046], [-5.094, 3.611, -12.064], [-11.471, 3.037, -11.764], [-7.829, 2.966, -11.672], [-11.366, 0.081, -10.516], [-8.047, 0.099, -10.453], [-11.42, 3.167, -10.348], [-8.051, 3.109, -10.31], [-4.888, 0.153, -10.294], [-1.594, 0.19, -10.22], [-1.55, 3.436, -10.084], [-4.887, 3.379, -10.113], [-9.706, 0.532, -9.403], [-3.214, 2.722, -9.388], [-3.266, 0.734, -9.326], [-9.764, 2.484, -9.383], [-12.842, 0.641, -9.298], [-6.546, 0.61, -9.289], [-0.059, 2.584, -9.258], [-6.382, 2.562, -9.247], [-9.721, 3.187, -7.566], [-9.717, 5.177, -7.52], [-3.243, 5.246, -7.479], [-3.236, 3.271, -7.451], [-12.927, 5.209, -7.447], [-6.493, 5.197, -7.43], [-12.923, 3.238, -7.419], [-6.502, 3.224, -7.422], [-1.606, 0.638, -6.55], [-8.132, 0.601, -6.538], [-4.868, 0.636, -6.536], [-11.295, 0.607, -6.534], [-4.84, 2.617, -6.529], [-1.627, 2.622, -6.532], [-8.129, 2.576, -6.535], [-11.307, 2.58, -6.525], [-4.856, 0.006, -4.668], [-4.86, 3.253, -4.662], [-1.62, 0.009, -4.678], [-1.618, 3.255, -4.663], [-11.333, -0.001, -4.663], [-11.328, 3.244, -4.674], [-8.1, -0.003, -4.664], [-8.104, 3.241, -4.681], [-6.478, 2.62, -3.74], [-6.478, 0.64, -3.74], [-3.239, 2.62, -3.74], [-3.239, 0.64, -3.74], [0.0, 2.62, -3.74], [0.0, 0.64, -3.74], [-9.716, 2.62, -3.74], [-9.716, 0.64, -3.74], [-3.239, 0.008, -1.87], [-3.239, 3.253, -1.87], [0.0, 0.008, -1.87], [0.0, 3.253, -1.87], [-9.716, 0.008, -1.87], [-9.716, 3.253, -1.87], [-6.478, 0.008, -1.87], [-6.478, 3.253, -1.87], [-4.858, 2.62, -0.935], [-4.858, 0.64, -0.935], [-1.619, 2.62, -0.935], [-1.619, 0.64, -0.935], [-11.336, 2.62, -0.935], [-11.336, 0.64, -0.935], [-8.097, 2.62, -0.935], [-8.097, 0.64, -0.935], [-1.619, 0.008, 0.935], [-1.619, 3.253, 0.935], [-11.336, 0.008, 0.935], [-11.336, 3.253, 0.935], [-8.097, 0.008, 0.935], [-8.097, 3.253, 0.935], [-4.858, 0.008, 0.935], [-4.858, 3.253, 0.935], [-3.239, 2.62, 1.87], [-3.239, 0.64, 1.87], [0.0, 2.62, 1.87], [0.0, 0.64, 1.87], [-9.716, 2.62, 1.87], [-9.716, 0.64, 1.87], [-6.478, 2.62, 1.87], [-6.478, 0.64, 1.87], [0.0, 0.008, 3.74], [0.0, 3.253, 3.74], [-9.716, 0.008, 3.74], [-9.716, 3.253, 3.74], [-6.478, 0.008, 3.74], [-6.478, 3.253, 3.74], [-3.239, 0.008, 3.74], [-3.239, 3.253, 3.74], [-1.622, 2.608, 4.635], [-1.621, 0.634, 4.667], [-11.334, 2.617, 4.652], [-11.332, 0.64, 4.666], [-8.093, 2.617, 4.666], [-8.094, 0.634, 4.692], [-4.861, 2.61, 4.662], [-4.861, 0.626, 4.7], [-11.304, 5.227, 6.523], [-1.636, 5.212, 6.524], [-8.066, 5.224, 6.559], [-4.879, 5.204, 6.568], [-1.642, 3.238, 6.5], [-4.874, 3.224, 6.538], [-11.317, 3.248, 6.528], [-8.061, 3.242, 6.546], [-0.015, 2.602, 7.371], [-12.949, 0.629, 7.415], [-3.244, 2.571, 7.416], [-9.69, 2.613, 7.43], [-9.697, 0.637, 7.482], [-3.241, 0.593, 7.499], [-6.466, 2.58, 7.495], [-6.475, 0.597, 7.574], [-12.902, 5.217, 9.261], [-0.052, 3.249, 9.238], [-3.24, 3.176, 9.287], [-3.225, 5.144, 9.354], [-9.686, 3.282, 9.306], [-9.689, 5.261, 9.364], [-6.421, 3.196, 9.386], [-6.504, 5.182, 9.467], [-11.341, 2.622, 10.029], [-1.613, 2.588, 10.195], [-4.815, 2.468, 10.207], [-1.567, 0.599, 10.237], [-11.331, 0.64, 10.237], [-8.087, 2.663, 10.266], [-4.828, 0.444, 10.363], [-8.12, 0.717, 10.363], [-11.911, 2.727, 11.904], [-8.015, 3.64, 11.973], [-1.09, 0.19, 12.04], [-4.294, 2.347, 12.116], [-1.981, 3.11, 12.103], [-8.497, 0.427, 12.296], [-4.66, 0.237, 12.32], [-11.339, 0.716, 12.277], [-3.104, 2.638, 12.766], [-11.636, 3.353, 13.033], [-8.472, 3.371, 13.198], [-2.47, 4.577, 13.748], [-0.936, 2.022, 13.718], [-10.259, 4.473, 13.795], [-5.56, 2.228, 13.773], [-6.404, 4.852, 13.865], [-9.613, 1.964, 13.908], [-7.347, 1.388, 14.028], [-2.716, 1.207, 14.006], [-12.809, 4.869, 14.028], [-4.606, 4.01, 14.081], [-11.812, 2.896, 14.945], [-3.33, 2.748, 14.964], [-7.662, 3.025, 14.984], [-8.479, 0.18, 15.036], [-4.205, 0.393, 15.058], [-12.788, 1.241, 15.137], [-1.781, 0.889, 15.747], [-10.807, 0.832, 15.78], [-1.104, 3.567, 15.808], [-6.365, 1.118, 15.886], [-5.481, 3.651, 15.88], [-9.782, 3.572, 15.946], [-8.638, 1.747, 17.035], [-3.198, 4.356, 17.015], [-2.383, 2.488, 16.971], [-11.925, 4.283, 17.039], [-12.839, 1.692, 17.056], [-9.436, 5.137, 17.089], [-7.554, 4.417, 17.084], [-10.963, 2.465, 17.093], [-5.081, 5.192, 17.089], [-4.269, 1.814, 17.091], [-6.769, 2.575, 17.152], [-0.824, 5.034, 17.181], [-10.664, 0.916, 18.304], [-2.018, 0.983, 18.239], [-6.328, 0.985, 18.317], [-9.822, 3.593, 18.341], [-1.184, 3.465, 18.287], [-5.501, 3.616, 18.31], [-8.494, 0.238, 19.13], [-12.822, 0.145, 19.094], [-4.162, 0.235, 19.088], [-7.667, 2.835, 19.121], [-11.956, 2.811, 19.11], [-3.352, 2.838, 19.105], [-9.72, 2.037, 20.348], [-1.053, 1.992, 20.309], [-5.413, 2.057, 20.337], [-10.746, 4.644, 20.36], [-2.121, 4.638, 20.287], [-6.447, 4.669, 20.338], [-7.284, 1.291, 20.368], [-11.592, 1.253, 20.324], [-2.933, 1.273, 20.312], [-8.88, 3.898, 20.355], [-0.258, 3.846, 20.335], [-4.574, 3.906, 20.322], [-7.676, 2.836, 21.6], [-11.967, 2.808, 21.557], [-3.362, 2.817, 21.545], [-8.487, 0.206, 21.608], [-12.793, 0.186, 21.548], [-4.178, 0.226, 21.546], [-10.634, 0.961, 22.389], [-2.012, 0.921, 22.309], [-6.345, 0.968, 22.374], [-9.813, 3.56, 22.399], [-1.194, 3.554, 22.316], [-5.521, 3.62, 22.361]]}}], "notes_on_the_results": {"notes": ["at electron barriers under 0.37 eV the Fermi level is inside r²SCAN's own conduction band, whose electrons may hold the barrier up", "the search could add or remove atoms at the chemical potentials given, as if from a reservoir, and the interface energy includes what that gained; had the two crystals been their only source, with pure elements left over, the same cells would give 2.16 J/m², or less if those elements reacted in turn"]}, "run_times": ["structure search with the learned potential PET-MAD, 2 runs (115 to 245 atoms): 696 to 1,523 s each on 16 vCPUs (AMD EPYC).", "r²SCAN relaxation in our DFT code, 2 runs (115 to 245 atoms): 221 to 781 s each on 16 vCPUs (Intel Xeon).", "r²SCAN single point in our DFT code (115 atoms): 575 s on 16 vCPUs (Intel Xeon).", "r²SCAN single point in our DFT code (245 atoms): 375 s on 60 vCPUs (Intel Xeon)."]}